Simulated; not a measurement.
{"material": "Cu on AlGaSb₂(001)", "family": "semiconductors under one contact", "design": {"semiconductor": "AlGaSb2", "face": "(001)", "contact": "Cu"}, "name": "Cu on AlGaSb₂(001)", "semiconductor": "AlGaSb2", "semiconductor_face": "(001)", "contact": "Cu", "contact_structure": "fcc", "contact_space_group": "Fm-3m", "spin": "none, so any magnetic order is left out", "terminating_element": null, "segregated_element": null, "method": "Periodic cells of alternating semiconductor and contact, each with two interfaces and its own orientation of the contact, which takes the strain. The learned potential PET-MAD chose each cell's endings and arrangement. Our DFT code then relaxed all but the semiconductor's middle in r²SCAN (PAW, 480 eV). A barrier joins r²SCAN's Fermi level to the bulk's HSE06 band edges through the electrostatic potential in that middle, with spin–orbit coupling in the valence edge. It and the interface energy are means of the cell's two interfaces. The interface energy is against the bulk semiconductor and the strained contact, whose strain energy is the learned potential's, at the chemical potentials given, which are in the middle of any range that is left free, and against the pure element for any added atoms. That with no reservoir has each cell at the potentials that favour it least, of those that the two crystals allow with the difference between the two mixed elements held as given. A relaxation has settled once its forces are under 0.12 eV/Å and the next step promises under 0.03 eV, or once they are under 0.35 eV/Å and two steps have gained under 0.03 eV.", "check_against_measurements": {"summary": "The calculated electron barriers were compared with 84 published values, for cleanly laid metals and a few silicides on 16 semiconductors, and their difference between two semiconductors under one contact was 0.42 eV off (root mean square), or 0.38 eV without two partly finished cases. Diamond, SiC, GaN and ZnO were then set aside, as their barriers had been 0.6 to 1.2 eV off in separate checks of changing the contact, and on the other eleven it was 0.30 eV off, against 0.58 eV for predicting none, with barriers that were 0.16 eV too low on average, and nearly 0.4 eV on ZnS, ZnTe and CdTe. The difference between two contacts on one III–V crystal was worse than predicting none, and so was that between two nitrides or other such compounds on Si or Ge. On Ge, counting a later comparison, six of the seven contacts that were calculated under 0.35 eV measure 0.49 to 0.60. The ordered alloys, InAs, GaSb, AlSb, AlP, BP, BAs, BeTe, CdSe, the polar faces of CdS, compound contacts on any of these but Si and Ge, hole barriers, interface energies and the effect of changing the face are unchecked.", "properties": {"electron barrier": {"bar": "missed, with an error in a change of 0.42 eV, against a bar of 0.40 and 1.50 for predicting no change, once two partly finished cases are counted", "least_change_taken_as_resolved": "0.45 eV"}}, "failed": {"a barrier's change between two contacts on one III–V crystal": "an error in a change of 0.22 eV, against a bar of 0.40 and 0.17 for predicting no change", "a barrier's change between two nitrides or other such compounds on Si or Ge": "an error in a change of 0.36 eV, against a bar of 0.40 and 0.26 for predicting no change"}}, "notes": ["every interface is clean and at 0 K; the search lets the outer 3 to 4 Å of each crystal mix, which for a reactive metal can take up most or all of the contact, as that may be only 11 Å thick", "the search is short and can miss the lowest arrangement, and the barriers have no image lowering or band bending", "the k-mesh is shifted to leave out the zone's centre, so states at a band's very edge aren't sampled; a negative barrier means that the Fermi level lies in the band, and its size is rough", "VASP supplied the band edges' small steps from the k-mesh to the true extrema, and the spin–orbit shift", "the two mixed elements' chemical potentials differ as the energies of formation of AlSb and GaSb do, or as nearly as the contact allows", "AlGaSb₂ is an ordered crystal, which stands for the alloy with equal parts", "a parent compound's calculated gap is 0.2 to 0.4 eV too narrow, so this crystal's is probably narrower than the real alloy's"], "caution": "Some of these results are doubtful; see the notes after them.", "electron_barrier_eV": 0.44, "hole_barrier_eV": 0.41, "hse06_band_gap_eV": 0.85, "interface_energy_J_per_m2": 0.83, "interface_energy_with_no_reservoir_J_per_m2": 0.9, "values_are": "means over the cells", "cells_without_a_result": 0, "barrier_standard_error_eV": 0.07, "barrier_standard_error_is": "from the 0.14 eV by which such a contact's cells usually scatter", "chemical_potentials_against_the_elements_eV": {"Al": -0.3, "Ga": -0.23, "Sb": -0.23, "Cu": 0.0}, "cells": [{"contact_face": "(311)", "contact_strains_percent": [3.9, -1.5], "area_angstrom2": 76.0, "formula": "Al20Cu85Ga16Sb32", "electron_barrier_eV": 0.39, "hole_barrier_eV": 0.46, "interface_energy_J_per_m2": 0.85, "rough_electron_barriers_at_the_semiconductors_upper_and_lower_faces_from_the_field_in_its_middle_eV": [0.45, 0.33], "k_mesh": [4, 4, 1], "largest_force_eV_per_angstrom": 0.027, "relaxation_settled": true, "thickest_mixed_layer_angstrom": 1.2, "contact_atoms": 85, "contact_atoms_over_3.6_angstrom_from_the_semiconductors": 47, "structure_from_the_learned_potential": {"lattice_angstrom": [[-8.716, 0.0, 0.0], [-4.358, -8.716, 0.0], [1.35, -2.422, 38.375]], "species": ["Cu", "Cu", "Cu", "Cu", "Cu", "Cu", "Cu", "Cu", "Cu", "Cu", "Cu", "Cu", "Cu", "Cu", "Cu", "Cu", "Cu", "Cu", "Cu", "Cu", "Cu", "Cu", "Cu", "Cu", "Cu", "Cu", "Cu", "Cu", "Al", "Al", "Al", "Cu", "Al", "Sb", "Sb", "Sb", "Sb", "Ga", "Ga", "Ga", "Ga", "Sb", "Sb", "Sb", "Sb", "Al", "Al", "Al", "Al", "Sb", "Sb", "Sb", "Sb", "Ga", "Ga", "Ga", "Ga", "Sb", "Sb", "Sb", "Sb", "Al", "Al", "Al", "Al", "Sb", "Sb", "Sb", "Sb", "Ga", "Ga", "Ga", "Ga", "Sb", "Sb", "Sb", "Sb", "Al", "Al", "Al", "Al", "Sb", "Sb", "Sb", "Sb", "Ga", "Ga", "Ga", "Ga", "Sb", "Sb", "Sb", "Sb", "Cu", "Al", "Al", "Cu", "Cu", "Cu", "Al", "Cu", "Cu", "Al", "Cu", "Cu", "Cu", "Cu", "Cu", "Cu", "Cu", "Cu", "Cu", "Cu", "Cu", "Cu", "Cu", "Cu", "Cu", "Cu", "Cu", "Cu", "Cu", "Cu", "Cu", "Cu", "Cu", "Cu", "Cu", "Cu", "Cu", "Cu", "Cu", "Cu", "Cu", "Cu", "Cu", "Cu", "Cu", "Cu", "Cu", "Cu", "Cu", "Cu", "Cu", "Cu", "Cu", "Cu", "Cu", "Cu", "Cu", "Cu", "Cu", "Cu"], "cartesian_positions_angstrom": [[-2.947, -0.351, -15.111], [-2.94, -5.326, -15.108], [-11.665, -7.841, -15.108], [-7.298, -4.096, -15.118], [-7.305, -1.608, -15.113], [-7.309, -6.583, -15.105], [-2.939, -2.85, -15.092], [-4.921, -6.579, -14.047], [-9.264, -2.848, -14.035], [-4.916, -1.606, -14.033], [-9.257, -5.33, -14.031], [-9.269, -7.837, -14.019], [-0.562, -0.356, -14.016], [-4.898, -4.097, -14.008], [-11.252, -6.583, -13.01], [-2.529, -1.569, -12.967], [-6.887, -2.884, -12.956], [-6.892, -7.843, -12.933], [-6.871, -5.315, -12.948], [-6.919, -0.389, -12.93], [-2.528, -4.084, -12.915], [-4.548, -7.819, -11.91], [-8.87, -6.579, -11.9], [-4.528, -2.832, -11.891], [-8.905, -1.619, -11.893], [-4.511, -0.366, -11.88], [-4.516, -5.329, -11.88], [-8.877, -4.102, -11.877], [-10.847, -7.793, -10.867], [-6.556, -6.552, -10.87], [-2.183, -2.752, -10.83], [-10.845, -5.338, -10.809], [-6.545, -1.764, -10.799], [-4.228, -6.542, -9.342], [-8.744, -6.508, -9.233], [-4.324, -2.224, -9.231], [-8.725, -2.141, -9.226], [-8.715, -4.327, -7.689], [-4.36, -4.382, -7.685], [-4.35, -0.009, -7.704], [-0.013, 0.025, -7.685], [-2.179, -4.358, -6.152], [-6.537, -4.358, -6.152], [-6.537, 0.0, -6.152], [-2.179, 0.0, -6.152], [-10.896, -6.537, -4.608], [-6.537, -6.537, -4.608], [-6.537, -2.179, -4.608], [-2.179, -2.179, -4.608], [-8.716, -6.537, -3.064], [-4.358, -6.537, -3.064], [-4.358, -2.179, -3.064], [-8.716, -2.179, -3.064], [-8.716, -4.358, -1.532], [-4.358, -4.358, -1.532], [-4.358, 0.0, -1.532], [0.0, 0.0, -1.532], [-2.179, -4.358, 0.0], [-6.537, -4.358, 0.0], [-6.537, 0.0, 0.0], [-2.179, 0.0, 0.0], [-10.896, -6.537, 1.544], [-6.537, -6.537, 1.544], [-6.537, -2.179, 1.544], [-2.179, -2.179, 1.544], [-8.716, -6.537, 3.088], [-4.358, -6.537, 3.088], [-4.358, -2.179, 3.088], [-8.716, -2.179, 3.088], [-8.716, -4.358, 4.62], [-4.358, -4.358, 4.62], [-4.358, 0.0, 4.62], [0.0, 0.0, 4.62], [-2.179, -4.358, 6.152], [-6.537, -4.358, 6.152], [-6.537, 0.0, 6.152], [-2.179, 0.0, 6.152], [-10.907, -6.538, 7.66], [-6.546, -6.535, 7.701], [-6.556, -2.182, 7.695], [-2.198, -2.177, 7.692], [-4.334, -6.539, 9.219], [-8.759, -6.53, 9.223], [-8.739, -2.199, 9.248], [-4.375, -2.182, 9.25], [-8.611, -0.002, 10.748], [-8.683, -8.698, 10.758], [-4.279, -4.372, 10.774], [-8.769, -4.378, 10.798], [-6.489, -8.521, 12.275], [-6.544, -4.57, 12.266], [-6.506, -0.102, 12.417], [-2.22, -4.314, 12.494], [-5.397, -6.523, 13.51], [-1.316, -1.944, 13.652], [-5.69, -2.458, 13.666], [-10.183, -6.558, 13.673], [-3.33, -0.356, 14.64], [-7.7, -3.957, 14.638], [-7.68, -6.514, 14.673], [-3.425, -5.295, 14.693], [-3.391, -2.836, 14.712], [-12.139, -7.73, 14.727], [-7.749, -1.487, 14.715], [-9.653, -5.26, 15.715], [-9.637, -7.776, 15.745], [-0.969, -0.3, 15.765], [-5.326, -4.031, 15.778], [-5.277, -1.535, 15.853], [-9.644, -2.794, 15.866], [-5.323, -6.503, 15.898], [-7.302, -5.25, 16.826], [-7.277, -7.78, 16.824], [-2.907, -1.544, 16.838], [-7.261, -2.774, 16.844], [-7.258, -0.272, 16.857], [-11.577, -6.501, 16.862], [-2.914, -4.04, 16.861], [-9.231, -6.516, 17.938], [-4.868, -0.28, 17.942], [-9.24, -4.042, 17.94], [-4.86, -7.77, 17.96], [-4.864, -5.259, 17.964], [-4.868, -2.787, 17.972], [-9.222, -1.529, 17.968], [-6.835, -1.534, 18.996], [-2.479, -0.293, 18.99], [-11.19, -7.758, 19.01], [-6.842, -4.023, 18.993], [-2.48, -2.779, 18.995], [-6.843, -6.516, 18.963], [-11.194, -5.269, 19.017], [-8.796, -2.786, 20.077], [-4.435, -1.529, 20.084], [-0.068, -0.291, 20.093], [-8.789, -5.272, 20.077], [-4.43, -4.023, 20.099], [-8.788, -7.759, 20.08], [-4.436, -6.515, 20.084], [-2.035, -4.023, 21.143], [-6.401, -2.781, 21.132], [-2.041, -1.532, 21.13], [-10.751, -6.513, 21.139], [-6.4, -5.273, 21.121], [-6.393, -0.29, 21.142], [-6.398, -7.76, 21.117], [-3.986, -5.274, 22.222], [-8.349, -4.024, 22.216], [-3.995, -2.778, 22.219], [-3.992, -7.757, 22.217], [-8.348, -6.513, 22.213], [-8.354, -1.539, 22.216], [-3.992, -0.289, 22.222]]}, "structure_relaxed_in_r2scan": {"lattice_angstrom": [[-8.716, 0.0, 0.0], [-4.358, -8.716, 0.0], [1.353, -2.416, 38.387]], "species": ["Cu", "Cu", "Cu", "Cu", "Cu", "Cu", "Cu", "Cu", "Cu", "Cu", "Cu", "Cu", "Cu", "Cu", "Cu", "Cu", "Cu", "Cu", "Cu", "Cu", "Cu", "Cu", "Cu", "Cu", "Cu", "Cu", "Cu", "Cu", "Al", "Al", "Al", "Cu", "Al", "Sb", "Sb", "Sb", "Sb", "Ga", "Ga", "Ga", "Ga", "Sb", "Sb", "Sb", "Sb", "Al", "Al", "Al", "Al", "Sb", "Sb", "Sb", "Sb", "Ga", "Ga", "Ga", "Ga", "Sb", "Sb", "Sb", "Sb", "Al", "Al", "Al", "Al", "Sb", "Sb", "Sb", "Sb", "Ga", "Ga", "Ga", "Ga", "Sb", "Sb", "Sb", "Sb", "Al", "Al", "Al", "Al", "Sb", "Sb", "Sb", "Sb", "Ga", "Ga", "Ga", "Ga", "Sb", "Sb", "Sb", "Sb", "Cu", "Al", "Al", "Cu", "Cu", "Cu", "Al", "Cu", "Cu", "Al", "Cu", "Cu", "Cu", "Cu", "Cu", "Cu", "Cu", "Cu", "Cu", "Cu", "Cu", "Cu", "Cu", "Cu", "Cu", "Cu", "Cu", "Cu", "Cu", "Cu", "Cu", "Cu", "Cu", "Cu", "Cu", "Cu", "Cu", "Cu", "Cu", "Cu", "Cu", "Cu", "Cu", "Cu", "Cu", "Cu", "Cu", "Cu", "Cu", "Cu", "Cu", "Cu", "Cu", "Cu", "Cu", "Cu", "Cu", "Cu", "Cu", "Cu"], "cartesian_positions_angstrom": [[-2.939, -0.352, -15.121], [-2.941, -5.33, -15.122], [-11.658, -7.848, -15.126], [-7.293, -4.098, -15.133], [-7.308, -1.61, -15.133], [-7.317, -6.586, -15.128], [-2.943, -2.848, -15.113], [-4.931, -6.584, -14.07], [-9.275, -2.843, -14.055], [-4.923, -1.615, -14.048], [-9.263, -5.333, -14.052], [-9.28, -7.839, -14.032], [-0.57, -0.357, -14.045], [-4.906, -4.105, -14.029], [-11.257, -6.59, -13.027], [-2.538, -1.573, -12.971], [-6.894, -2.89, -12.978], [-6.907, -7.845, -12.946], [-6.877, -5.324, -12.962], [-6.932, -0.402, -12.946], [-2.538, -4.085, -12.936], [-4.547, -7.834, -11.935], [-8.863, -6.583, -11.91], [-4.535, -2.858, -11.903], [-8.911, -1.614, -11.904], [-4.536, -0.383, -11.901], [-4.499, -5.341, -11.895], [-8.884, -4.104, -11.914], [-10.86, -7.81, -10.876], [-6.542, -6.55, -10.884], [-2.18, -2.78, -10.83], [-10.826, -5.341, -10.825], [-6.543, -1.791, -10.811], [-4.226, -6.518, -9.353], [-8.73, -6.48, -9.235], [-4.318, -2.205, -9.235], [-8.721, -2.129, -9.225], [-8.714, -4.307, -7.676], [-4.359, -4.37, -7.679], [-4.357, 0.009, -7.702], [-0.01, 0.042, -7.685], [-2.179, -4.358, -6.152], [-6.537, -4.358, -6.152], [-6.537, 0.0, -6.152], [-2.179, 0.0, -6.152], [-10.896, -6.537, -4.608], [-6.537, -6.537, -4.608], [-6.537, -2.179, -4.608], [-2.179, -2.179, -4.608], [-8.716, -6.537, -3.064], [-4.358, -6.537, -3.064], [-4.358, -2.179, -3.064], [-8.716, -2.179, -3.064], [-8.716, -4.358, -1.532], [-4.358, -4.358, -1.532], [-4.358, 0.0, -1.532], [0.0, 0.0, -1.532], [-2.179, -4.358, 0.0], [-6.537, -4.358, 0.0], [-6.537, 0.0, 0.0], [-2.179, 0.0, 0.0], [-10.896, -6.537, 1.544], [-6.537, -6.537, 1.544], [-6.537, -2.179, 1.544], [-2.179, -2.179, 1.544], [-8.716, -6.537, 3.088], [-4.358, -6.537, 3.088], [-4.358, -2.179, 3.088], [-8.716, -2.179, 3.088], [-8.716, -4.358, 4.62], [-4.358, -4.358, 4.62], [-4.358, 0.0, 4.62], [0.0, 0.0, 4.62], [-2.179, -4.358, 6.152], [-6.537, -4.358, 6.152], [-6.537, 0.0, 6.152], [-2.179, 0.0, 6.152], [-10.897, -6.538, 7.673], [-6.535, -6.534, 7.712], [-6.55, -2.183, 7.702], [-2.191, -2.177, 7.695], [-4.328, -6.533, 9.231], [-8.745, -6.517, 9.233], [-8.737, -2.191, 9.246], [-4.368, -2.179, 9.243], [-8.604, -0.002, 10.759], [-8.685, -8.696, 10.751], [-4.252, -4.36, 10.782], [-8.755, -4.359, 10.811], [-6.503, -8.516, 12.276], [-6.523, -4.514, 12.262], [-6.49, -0.076, 12.408], [-2.201, -4.299, 12.507], [-5.439, -6.499, 13.516], [-1.318, -1.915, 13.675], [-5.684, -2.42, 13.68], [-10.197, -6.544, 13.686], [-3.326, -0.351, 14.68], [-7.654, -3.973, 14.689], [-7.719, -6.529, 14.682], [-3.439, -5.302, 14.701], [-3.396, -2.828, 14.722], [-12.157, -7.74, 14.729], [-7.768, -1.505, 14.738], [-9.657, -5.25, 15.728], [-9.646, -7.785, 15.757], [-0.97, -0.308, 15.784], [-5.315, -4.024, 15.789], [-5.282, -1.53, 15.864], [-9.641, -2.803, 15.867], [-5.327, -6.501, 15.899], [-7.301, -5.264, 16.844], [-7.275, -7.784, 16.847], [-2.903, -1.554, 16.85], [-7.253, -2.781, 16.863], [-7.271, -0.278, 16.863], [-11.578, -6.506, 16.862], [-2.918, -4.042, 16.863], [-9.236, -6.519, 17.948], [-4.876, -0.284, 17.944], [-9.248, -4.041, 17.937], [-4.87, -7.774, 17.961], [-4.874, -5.258, 17.964], [-4.871, -2.789, 17.981], [-9.23, -1.531, 17.974], [-6.846, -1.529, 18.996], [-2.484, -0.298, 18.997], [-11.201, -7.764, 19.013], [-6.842, -4.032, 18.999], [-2.491, -2.787, 19.006], [-6.851, -6.52, 18.981], [-11.198, -5.272, 19.013], [-8.798, -2.786, 20.074], [-4.44, -1.532, 20.084], [-0.081, -0.29, 20.096], [-8.8, -5.267, 20.08], [-4.432, -4.028, 20.106], [-8.795, -7.763, 20.08], [-4.444, -6.513, 20.075], [-2.031, -4.023, 21.143], [-6.4, -2.776, 21.126], [-2.037, -1.534, 21.131], [-10.751, -6.512, 21.135], [-6.399, -5.274, 21.122], [-6.39, -0.289, 21.144], [-6.398, -7.76, 21.123], [-3.981, -5.274, 22.218], [-8.341, -4.02, 22.209], [-3.98, -2.773, 22.224], [-3.988, -7.749, 22.209], [-8.343, -6.511, 22.21], [-8.35, -1.534, 22.206], [-3.984, -0.29, 22.215]]}}, {"contact_face": "(111)", "contact_strains_percent": [3.4, -0.5], "area_angstrom2": 114.0, "formula": "Al25Cu136Ga30Sb54", "electron_barrier_eV": 0.43, "hole_barrier_eV": 0.42, "interface_energy_J_per_m2": 0.95, "rough_electron_barriers_at_the_semiconductors_upper_and_lower_faces_from_the_field_in_its_middle_eV": [0.38, 0.48], "k_mesh": [4, 2, 1], "largest_force_eV_per_angstrom": 0.031, "relaxation_settled": true, "thickest_mixed_layer_angstrom": 0.2, "contact_atoms": 136, "contact_atoms_over_3.6_angstrom_from_the_semiconductors": 90, "structure_from_the_learned_potential": {"lattice_angstrom": [[8.716, 0.0, 0.0], [0.0, 13.075, 0.0], [-0.837, -5.054, 41.592]], "species": ["Cu", "Cu", "Cu", "Cu", "Cu", "Cu", "Cu", "Cu", "Cu", "Cu", "Cu", "Cu", "Cu", "Cu", "Cu", "Cu", "Cu", "Cu", "Cu", "Cu", "Cu", "Cu", "Cu", "Cu", "Cu", "Ga", "Al", "Cu", "Cu", "Ga", "Ga", "Cu", "Cu", "Cu", "Cu", "Cu", "Cu", "Cu", "Cu", "Cu", "Ga", "Ga", "Ga", "Sb", "Sb", "Sb", "Sb", "Sb", "Sb", "Al", "Al", "Al", "Al", "Al", "Al", "Sb", "Sb", "Sb", "Sb", "Sb", "Sb", "Ga", "Ga", "Ga", "Ga", "Ga", "Ga", "Sb", "Sb", "Sb", "Sb", "Sb", "Sb", "Al", "Al", "Al", "Al", "Al", "Al", "Sb", "Sb", "Sb", "Sb", "Sb", "Sb", "Ga", "Ga", "Ga", "Ga", "Ga", "Ga", "Sb", "Sb", "Sb", "Sb", "Sb", "Sb", "Al", "Al", "Al", "Al", "Al", "Al", "Sb", "Sb", "Sb", "Sb", "Sb", "Sb", "Ga", "Ga", "Ga", "Ga", "Ga", "Ga", "Sb", "Sb", "Sb", "Sb", "Sb", "Sb", "Al", "Al", "Al", "Al", "Al", "Al", "Sb", "Sb", "Sb", "Sb", "Sb", "Sb", "Ga", "Ga", "Ga", "Ga", "Ga", "Ga", "Sb", "Sb", "Sb", "Sb", "Sb", "Sb", "Cu", "Cu", "Cu", "Cu", "Cu", "Cu", "Cu", "Cu", "Cu", "Cu", "Cu", "Cu", "Cu", "Cu", "Cu", "Cu", "Cu", "Cu", "Cu", "Cu", "Cu", "Cu", "Cu", "Cu", "Cu", "Cu", "Cu", "Cu", "Cu", "Cu", "Cu", "Cu", "Cu", "Cu", "Cu", "Cu", "Cu", "Cu", "Cu", "Cu", "Cu", "Cu", "Cu", "Cu", "Cu", "Cu", "Cu", "Cu", "Cu", "Cu", "Cu", "Cu", "Cu", "Cu", "Cu", "Cu", "Cu", "Cu", "Cu", "Cu", "Cu", "Cu", "Cu", "Cu", "Cu", "Cu", "Cu", "Cu", "Cu", "Cu", "Cu", "Cu", "Cu", "Cu", "Cu", "Cu", "Cu", "Cu", "Cu", "Cu", "Cu", "Cu", "Cu", "Cu", "Cu", "Cu", "Cu", "Cu", "Cu", "Cu", "Cu", "Cu", "Cu", "Cu", "Cu", "Cu", "Cu", "Cu", "Cu", "Cu"], "cartesian_positions_angstrom": [[0.364, 7.264, -16.922], [6.914, 8.546, -16.899], [2.551, 0.672, -16.892], [4.7, 9.808, -16.89], [0.392, 1.978, -16.893], [2.545, 8.528, -16.896], [2.544, 3.292, -16.884], [0.334, 4.592, -16.895], [2.544, 5.897, -16.89], [4.723, 1.949, -16.88], [6.9, 3.306, -16.873], [4.715, 12.472, -16.864], [6.911, 0.679, -16.858], [0.347, 12.442, -16.85], [6.878, 5.905, -16.86], [4.741, 7.227, -16.858], [2.541, 11.14, -16.832], [0.37, 9.835, -16.834], [6.904, 11.147, -16.835], [4.717, 4.625, -16.818], [1.08, 0.649, -14.872], [3.216, 7.203, -14.875], [7.642, 2.029, -14.856], [1.054, 3.335, -14.858], [3.217, 1.981, -14.84], [1.042, 5.914, -14.848], [7.534, 7.238, -14.837], [1.012, 11.138, -14.819], [5.423, 8.584, -14.823], [5.347, 11.13, -14.825], [5.365, 3.246, -14.81], [3.216, 12.446, -14.793], [1.03, 8.501, -14.802], [7.577, 9.84, -14.781], [5.398, 0.701, -14.773], [3.197, 4.592, -14.765], [3.191, 9.81, -14.767], [7.539, 12.462, -14.728], [7.526, 4.666, -14.72], [5.355, 5.94, -14.684], [8.513, 0.792, -12.792], [4.434, 7.61, -12.805], [8.496, 3.357, -12.742], [1.981, 8.737, -12.401], [2.32, 13.085, -12.394], [6.849, 8.802, -12.364], [6.127, 4.551, -12.336], [2.277, 4.236, -12.33], [6.057, 13.024, -12.318], [6.649, 2.204, -10.891], [2.124, 6.508, -10.856], [2.148, 10.9, -10.817], [6.534, 6.65, -10.735], [6.476, 10.909, -10.738], [2.349, 2.122, -10.702], [8.698, 10.928, -9.25], [4.304, 6.572, -9.255], [0.076, 2.168, -9.247], [0.004, 6.52, -9.22], [4.298, 10.861, -9.22], [4.512, 2.183, -9.199], [-0.003, 0.011, -7.684], [8.717, 4.34, -7.689], [8.716, 8.728, -7.706], [4.366, -0.002, -7.695], [4.362, 4.37, -7.698], [4.342, 8.707, -7.674], [6.537, 13.075, -6.152], [6.537, 4.358, -6.152], [6.537, 8.716, -6.152], [2.179, 0.0, -6.152], [2.179, 4.358, -6.152], [2.179, 8.716, -6.152], [6.537, 10.896, -4.608], [6.537, 2.179, -4.608], [6.537, 6.537, -4.608], [2.179, 10.896, -4.608], [2.179, 2.179, -4.608], [2.179, 6.537, -4.608], [0.0, 10.896, -3.064], [8.716, 2.179, -3.064], [8.716, 6.537, -3.064], [4.358, 10.896, -3.064], [4.358, 2.179, -3.064], [4.358, 6.537, -3.064], [0.0, 0.0, -1.532], [8.716, 4.358, -1.532], [8.716, 8.716, -1.532], [4.358, 0.0, -1.532], [4.358, 4.358, -1.532], [4.358, 8.716, -1.532], [6.537, 13.075, 0.0], [6.537, 4.358, 0.0], [6.537, 8.716, 0.0], [2.179, 0.0, 0.0], [2.179, 4.358, 0.0], [2.179, 8.716, 0.0], [6.537, 10.896, 1.544], [6.537, 2.179, 1.544], [6.537, 6.537, 1.544], [2.179, 10.896, 1.544], [2.179, 2.179, 1.544], [2.179, 6.537, 1.544], [0.0, 10.896, 3.088], [8.716, 2.179, 3.088], [8.716, 6.537, 3.088], [4.358, 10.896, 3.088], [4.358, 2.179, 3.088], [4.358, 6.537, 3.088], [0.0, 0.0, 4.62], [8.716, 4.358, 4.62], [8.716, 8.716, 4.62], [4.358, 0.0, 4.62], [4.358, 4.358, 4.62], [4.358, 8.716, 4.62], [6.537, 13.075, 6.152], [6.537, 4.358, 6.152], [6.537, 8.716, 6.152], [2.179, 0.0, 6.152], [2.179, 4.358, 6.152], [2.179, 8.716, 6.152], [6.536, 10.908, 7.735], [6.536, 2.179, 7.606], [6.532, 6.525, 7.725], [2.178, 10.908, 7.735], [2.177, 2.179, 7.606], [2.173, 6.525, 7.725], [4.356, 2.174, 9.073], [8.714, 2.174, 9.073], [4.352, 6.516, 9.314], [8.71, 6.516, 9.314], [8.716, 10.91, 9.335], [4.357, 10.91, 9.335], [8.703, 4.235, 10.728], [4.345, 4.235, 10.728], [8.714, 0.125, 10.742], [4.356, 0.125, 10.742], [8.708, 8.704, 10.871], [4.349, 8.704, 10.871], [6.525, 3.762, 12.269], [2.167, 3.762, 12.27], [6.538, 0.629, 12.274], [2.18, 0.629, 12.274], [6.531, 8.646, 12.408], [2.172, 8.646, 12.409], [2.69, 2.172, 14.462], [7.048, 2.172, 14.46], [7.032, 10.068, 14.49], [2.674, 10.07, 14.49], [0.487, 8.708, 14.51], [4.844, 8.71, 14.508], [4.866, 0.834, 14.512], [4.869, 3.502, 14.518], [0.507, 0.834, 14.51], [0.506, 11.312, 14.524], [7.041, 7.326, 14.521], [0.514, 6.096, 14.53], [0.511, 3.503, 14.517], [2.683, 7.326, 14.523], [4.871, 6.096, 14.528], [4.865, 11.312, 14.525], [7.042, 12.61, 14.534], [7.047, 4.795, 14.542], [2.684, 12.611, 14.534], [2.689, 4.795, 14.544], [5.546, 2.166, 16.532], [7.726, 8.705, 16.537], [3.367, 8.707, 16.536], [1.188, 2.166, 16.532], [7.719, 11.315, 16.529], [3.373, 3.458, 16.539], [3.372, 0.873, 16.534], [3.362, 11.316, 16.53], [7.729, 0.875, 16.532], [7.73, 3.459, 16.537], [1.183, 10.009, 16.552], [7.723, 6.088, 16.544], [3.364, 6.088, 16.545], [5.542, 10.009, 16.552], [1.181, 7.402, 16.56], [5.537, 7.402, 16.556], [1.182, 12.621, 16.556], [5.541, 12.62, 16.56], [5.542, 4.789, 16.564], [1.184, 4.788, 16.566], [1.862, 11.32, 18.585], [6.22, 11.317, 18.589], [4.038, 12.627, 18.585], [1.864, 0.858, 18.575], [8.392, 12.627, 18.578], [6.223, 0.861, 18.577], [4.049, 2.165, 18.591], [1.865, 3.471, 18.579], [8.406, 2.166, 18.589], [6.222, 3.472, 18.577], [4.036, 4.779, 18.591], [1.858, 6.09, 18.596], [8.394, 4.78, 18.589], [6.214, 6.095, 18.592], [4.032, 7.396, 18.593], [1.861, 8.706, 18.585], [8.393, 7.393, 18.596], [6.22, 8.703, 18.583], [4.039, 10.016, 18.588], [8.395, 10.013, 18.587], [2.539, 12.626, 20.637], [6.892, 12.628, 20.632], [4.72, 0.856, 20.631], [2.538, 2.159, 20.62], [0.356, 0.853, 20.623], [6.896, 2.167, 20.624], [4.719, 3.476, 20.632], [2.533, 4.78, 20.639], [0.361, 3.477, 20.628], [6.885, 4.789, 20.625], [4.704, 6.094, 20.635], [2.525, 7.393, 20.638], [0.349, 6.086, 20.64], [6.886, 7.394, 20.642], [4.714, 8.702, 20.633], [2.537, 10.019, 20.627], [0.354, 8.7, 20.633], [6.889, 10.004, 20.631], [4.716, 11.318, 20.635], [0.354, 11.321, 20.622], [3.224, 0.859, 22.683], [7.564, 0.862, 22.676], [5.396, 2.166, 22.674], [3.211, 3.458, 22.66], [1.037, 2.158, 22.653], [7.564, 3.5, 22.648], [5.378, 4.8, 22.675], [3.199, 6.091, 22.695], [1.028, 4.786, 22.688], [7.564, 6.084, 22.696], [5.382, 7.392, 22.693], [3.201, 8.703, 22.653], [1.02, 7.386, 22.691], [7.566, 8.695, 22.682], [5.387, 10.005, 22.683], [3.22, 11.323, 22.699], [1.035, 10.013, 22.657], [7.566, 11.303, 22.662], [5.386, 12.62, 22.681], [1.028, 12.622, 22.667]]}, "structure_relaxed_in_r2scan": {"lattice_angstrom": [[8.716, 0.0, 0.0], [0.0, 13.075, 0.0], [-0.835, -5.05, 41.599]], "species": ["Cu", "Cu", "Cu", "Cu", "Cu", "Cu", "Cu", "Cu", "Cu", "Cu", "Cu", "Cu", "Cu", "Cu", "Cu", "Cu", "Cu", "Cu", "Cu", "Cu", "Cu", "Cu", "Cu", "Cu", "Cu", "Ga", "Al", "Cu", "Cu", "Ga", "Ga", "Cu", "Cu", "Cu", "Cu", "Cu", "Cu", "Cu", "Cu", "Cu", "Ga", "Ga", "Ga", "Sb", "Sb", "Sb", "Sb", "Sb", "Sb", "Al", "Al", "Al", "Al", "Al", "Al", "Sb", "Sb", "Sb", "Sb", "Sb", "Sb", "Ga", "Ga", "Ga", "Ga", "Ga", "Ga", "Sb", "Sb", "Sb", "Sb", "Sb", "Sb", "Al", "Al", "Al", "Al", "Al", "Al", "Sb", "Sb", "Sb", "Sb", "Sb", "Sb", "Ga", "Ga", "Ga", "Ga", "Ga", "Ga", "Sb", "Sb", "Sb", "Sb", "Sb", "Sb", "Al", "Al", "Al", "Al", "Al", "Al", "Sb", "Sb", "Sb", "Sb", "Sb", "Sb", "Ga", "Ga", "Ga", "Ga", "Ga", "Ga", "Sb", "Sb", "Sb", "Sb", "Sb", "Sb", "Al", "Al", "Al", "Al", "Al", "Al", "Sb", "Sb", "Sb", "Sb", "Sb", "Sb", "Ga", "Ga", "Ga", "Ga", "Ga", "Ga", "Sb", "Sb", "Sb", "Sb", "Sb", "Sb", "Cu", "Cu", "Cu", "Cu", "Cu", "Cu", "Cu", "Cu", "Cu", "Cu", "Cu", "Cu", "Cu", "Cu", "Cu", "Cu", "Cu", "Cu", "Cu", "Cu", "Cu", "Cu", "Cu", "Cu", "Cu", "Cu", "Cu", "Cu", "Cu", "Cu", "Cu", "Cu", "Cu", "Cu", "Cu", "Cu", "Cu", "Cu", "Cu", "Cu", "Cu", "Cu", "Cu", "Cu", "Cu", "Cu", "Cu", "Cu", "Cu", "Cu", "Cu", "Cu", "Cu", "Cu", "Cu", "Cu", "Cu", "Cu", "Cu", "Cu", "Cu", "Cu", "Cu", "Cu", "Cu", "Cu", "Cu", "Cu", "Cu", "Cu", "Cu", "Cu", "Cu", "Cu", "Cu", "Cu", "Cu", "Cu", "Cu", "Cu", "Cu", "Cu", "Cu", "Cu", "Cu", "Cu", "Cu", "Cu", "Cu", "Cu", "Cu", "Cu", "Cu", "Cu", "Cu", "Cu", "Cu", "Cu", "Cu", "Cu"], "cartesian_positions_angstrom": [[0.364, 7.27, -16.923], [6.908, 8.546, -16.918], [2.538, 0.677, -16.902], [4.695, 9.817, -16.913], [0.378, 1.975, -16.909], [2.539, 8.531, -16.909], [2.539, 3.288, -16.901], [0.333, 4.591, -16.902], [2.539, 5.895, -16.898], [4.719, 1.951, -16.891], [6.897, 3.307, -16.884], [4.703, 12.483, -16.877], [6.907, 0.675, -16.881], [0.336, 12.437, -16.856], [6.877, 5.909, -16.863], [4.732, 7.236, -16.88], [2.528, 11.15, -16.846], [0.366, 9.833, -16.845], [6.895, 11.158, -16.848], [4.708, 4.629, -16.837], [1.07, 0.66, -14.884], [3.217, 7.202, -14.903], [7.626, 2.027, -14.872], [1.052, 3.316, -14.892], [3.203, 1.973, -14.858], [1.054, 5.917, -14.856], [7.53, 7.256, -14.844], [1.022, 11.143, -14.827], [5.421, 8.606, -14.871], [5.35, 11.154, -14.84], [5.366, 3.259, -14.82], [3.21, 12.46, -14.802], [1.042, 8.518, -14.797], [7.588, 9.858, -14.8], [5.4, 0.72, -14.797], [3.196, 4.587, -14.772], [3.196, 9.825, -14.793], [7.545, 12.459, -14.735], [7.534, 4.676, -14.73], [5.348, 5.96, -14.706], [8.489, 0.792, -12.801], [4.451, 7.661, -12.874], [8.491, 3.35, -12.772], [2.026, 8.722, -12.393], [2.299, 13.082, -12.397], [6.858, 8.787, -12.359], [6.119, 4.529, -12.33], [2.262, 4.243, -12.325], [6.019, 13.028, -12.33], [6.675, 2.195, -10.889], [2.102, 6.503, -10.831], [2.152, 10.904, -10.808], [6.547, 6.635, -10.735], [6.472, 10.909, -10.754], [2.355, 2.119, -10.705], [8.691, 10.923, -9.245], [4.308, 6.554, -9.248], [0.089, 2.168, -9.224], [-0.004, 6.513, -9.19], [4.306, 10.867, -9.209], [4.527, 2.18, -9.195], [-0.001, 0.008, -7.678], [8.719, 4.329, -7.672], [8.715, 8.732, -7.699], [4.368, -0.004, -7.687], [4.364, 4.369, -7.693], [4.344, 8.7, -7.675], [6.537, 13.075, -6.152], [6.537, 4.358, -6.152], [6.537, 8.716, -6.152], [2.179, 0.0, -6.152], [2.179, 4.358, -6.152], [2.179, 8.716, -6.152], [6.537, 10.896, -4.608], [6.537, 2.179, -4.608], [6.537, 6.537, -4.608], [2.179, 10.896, -4.608], [2.179, 2.179, -4.608], [2.179, 6.537, -4.608], [0.0, 10.896, -3.064], [8.716, 2.179, -3.064], [8.716, 6.537, -3.064], [4.358, 10.896, -3.064], [4.358, 2.179, -3.064], [4.358, 6.537, -3.064], [0.0, 0.0, -1.532], [8.716, 4.358, -1.532], [8.716, 8.716, -1.532], [4.358, 0.0, -1.532], [4.358, 4.358, -1.532], [4.358, 8.716, -1.532], [6.537, 13.075, 0.0], [6.537, 4.358, 0.0], [6.537, 8.716, 0.0], [2.179, 0.0, 0.0], [2.179, 4.358, 0.0], [2.179, 8.716, 0.0], [6.537, 10.896, 1.544], [6.537, 2.179, 1.544], [6.537, 6.537, 1.544], [2.179, 10.896, 1.544], [2.179, 2.179, 1.544], [2.179, 6.537, 1.544], [0.0, 10.896, 3.088], [8.716, 2.179, 3.088], [8.716, 6.537, 3.088], [4.358, 10.896, 3.088], [4.358, 2.179, 3.088], [4.358, 6.537, 3.088], [0.0, 0.0, 4.62], [8.716, 4.358, 4.62], [8.716, 8.716, 4.62], [4.358, 0.0, 4.62], [4.358, 4.358, 4.62], [4.358, 8.716, 4.62], [6.537, 13.075, 6.152], [6.537, 4.358, 6.152], [6.537, 8.716, 6.152], [2.179, 0.0, 6.152], [2.179, 4.358, 6.152], [2.179, 8.716, 6.152], [6.542, 10.908, 7.738], [6.533, 2.179, 7.614], [6.538, 6.522, 7.737], [2.181, 10.908, 7.74], [2.176, 2.179, 7.613], [2.179, 6.522, 7.736], [4.352, 2.175, 9.088], [8.712, 2.173, 9.085], [4.358, 6.511, 9.323], [8.717, 6.514, 9.323], [8.719, 10.907, 9.329], [4.362, 10.907, 9.323], [8.707, 4.23, 10.744], [4.347, 4.23, 10.75], [8.71, 0.116, 10.744], [4.351, 0.112, 10.74], [8.725, 8.705, 10.882], [4.364, 8.705, 10.875], [6.531, 3.68, 12.262], [2.168, 3.68, 12.269], [6.527, 0.643, 12.268], [2.175, 0.632, 12.271], [6.541, 8.714, 12.42], [2.19, 8.707, 12.42], [2.708, 2.165, 14.492], [7.068, 2.166, 14.493], [7.041, 10.086, 14.507], [2.681, 10.087, 14.51], [0.486, 8.713, 14.517], [4.842, 8.712, 14.519], [4.877, 0.84, 14.535], [4.878, 3.491, 14.536], [0.516, 0.845, 14.53], [0.512, 11.318, 14.541], [7.043, 7.327, 14.513], [0.514, 6.092, 14.544], [0.518, 3.494, 14.534], [2.682, 7.325, 14.511], [4.872, 6.093, 14.544], [4.87, 11.317, 14.545], [7.054, 12.622, 14.539], [7.054, 4.791, 14.538], [2.696, 12.622, 14.544], [2.698, 4.79, 14.541], [5.558, 2.168, 16.558], [7.73, 8.71, 16.54], [3.369, 8.708, 16.541], [1.198, 2.167, 16.556], [7.718, 11.319, 16.536], [3.377, 3.459, 16.551], [3.38, 0.879, 16.557], [3.36, 11.319, 16.54], [7.738, 0.879, 16.553], [7.734, 3.462, 16.553], [1.186, 10.008, 16.563], [7.718, 6.088, 16.544], [3.359, 6.092, 16.546], [5.548, 10.005, 16.565], [1.185, 7.409, 16.56], [5.542, 7.409, 16.557], [1.184, 12.622, 16.566], [5.544, 12.619, 16.57], [5.543, 4.789, 16.571], [1.186, 4.79, 16.573], [1.855, 11.322, 18.593], [6.212, 11.32, 18.603], [4.031, 12.629, 18.59], [1.852, 0.852, 18.589], [8.384, 12.626, 18.581], [6.215, 0.853, 18.587], [4.042, 2.171, 18.609], [1.858, 3.48, 18.59], [8.399, 2.172, 18.608], [6.216, 3.48, 18.591], [4.028, 4.777, 18.595], [1.849, 6.094, 18.6], [8.385, 4.78, 18.598], [6.205, 6.099, 18.594], [4.026, 7.395, 18.596], [1.854, 8.704, 18.591], [8.384, 7.391, 18.593], [6.217, 8.699, 18.592], [4.034, 10.019, 18.594], [8.39, 10.02, 18.594], [2.538, 12.63, 20.649], [6.894, 12.632, 20.65], [4.723, 0.855, 20.634], [2.538, 2.161, 20.622], [0.355, 0.852, 20.631], [6.896, 2.168, 20.628], [4.723, 3.479, 20.64], [2.532, 4.788, 20.641], [0.367, 3.48, 20.641], [6.882, 4.793, 20.63], [4.706, 6.092, 20.634], [2.522, 7.397, 20.644], [0.348, 6.087, 20.64], [6.885, 7.391, 20.65], [4.715, 8.703, 20.63], [2.537, 10.018, 20.63], [0.354, 8.7, 20.627], [6.89, 10.004, 20.634], [4.72, 11.324, 20.635], [0.357, 11.329, 20.619], [3.21, 0.867, 22.684], [7.554, 0.872, 22.688], [5.384, 2.168, 22.674], [3.198, 3.463, 22.654], [1.026, 2.158, 22.654], [7.56, 3.503, 22.645], [5.372, 4.8, 22.681], [3.195, 6.098, 22.694], [1.024, 4.793, 22.688], [7.555, 6.084, 22.701], [5.372, 7.392, 22.688], [3.192, 8.709, 22.657], [1.009, 7.394, 22.691], [7.557, 8.694, 22.676], [5.379, 10.011, 22.676], [3.212, 11.318, 22.695], [1.02, 10.017, 22.648], [7.556, 11.304, 22.664], [5.374, 12.626, 22.687], [1.019, 12.623, 22.67]]}}, {"contact_face": "(111)", "contact_strains_percent": [-2.5, -6.2], "area_angstrom2": 76.0, "formula": "Al17Cu104Ga17Sb32", "electron_barrier_eV": 0.48, "hole_barrier_eV": 0.36, "interface_energy_J_per_m2": 0.54, "rough_electron_barriers_at_the_semiconductors_upper_and_lower_faces_from_the_field_in_its_middle_eV": [0.57, 0.4], "depth_of_the_deepest_atom_whose_bonding_differs_from_the_bulks_angstrom": 4.6, "k_mesh": [4, 4, 1], "largest_force_eV_per_angstrom": 0.028, "relaxation_settled": true, "thickest_mixed_layer_angstrom": 2.8, "contact_atoms": 104, "contact_atoms_over_3.6_angstrom_from_the_semiconductors": 62, "structure_from_the_learned_potential": {"lattice_angstrom": [[8.716, 0.0, 0.0], [0.0, 8.716, 0.0], [-5.419, -4.893, 40.371]], "species": ["Cu", "Cu", "Cu", "Cu", "Cu", "Cu", "Cu", "Cu", "Cu", "Cu", "Cu", "Cu", "Cu", "Cu", "Cu", "Cu", "Cu", "Cu", "Cu", "Cu", "Cu", "Cu", "Cu", "Cu", "Cu", "Cu", "Cu", "Cu", "Cu", "Al", "Sb", "Sb", "Sb", "Sb", "Ga", "Ga", "Ga", "Ga", "Sb", "Sb", "Sb", "Sb", "Al", "Al", "Al", "Al", "Sb", "Sb", "Sb", "Sb", "Ga", "Ga", "Ga", "Ga", "Sb", "Sb", "Sb", "Sb", "Al", "Al", "Al", "Al", "Sb", "Sb", "Sb", "Sb", "Ga", "Ga", "Ga", "Ga", "Sb", "Sb", "Sb", "Sb", "Al", "Al", "Al", "Al", "Sb", "Sb", "Sb", "Sb", "Ga", "Ga", "Ga", "Ga", "Sb", "Sb", "Sb", "Sb", "Cu", "Al", "Cu", "Cu", "Cu", "Al", "Cu", "Cu", "Cu", "Cu", "Ga", "Al", "Cu", "Cu", "Cu", "Al", "Cu", "Cu", "Cu", "Cu", "Cu", "Cu", "Cu", "Cu", "Cu", "Cu", "Cu", "Cu", "Cu", "Cu", "Cu", "Cu", "Cu", "Cu", "Cu", "Cu", "Cu", "Cu", "Cu", "Cu", "Cu", "Cu", "Cu", "Cu", "Cu", "Cu", "Cu", "Cu", "Cu", "Cu", "Cu", "Cu", "Cu", "Cu", "Cu", "Cu", "Cu", "Cu", "Cu", "Cu", "Cu", "Cu", "Cu", "Cu", "Cu", "Cu", "Cu", "Cu", "Cu", "Cu", "Cu", "Cu", "Cu", "Cu", "Cu", "Cu", "Cu", "Cu", "Cu", "Cu"], "cartesian_positions_angstrom": [[3.387, 2.848, -14.166], [5.102, 1.127, -14.155], [8.596, 6.352, -14.174], [1.617, 4.62, -14.17], [1.169, 2.375, -13.151], [0.513, 8.716, -13.628], [6.863, 8.095, -14.154], [4.001, 5.231, -13.639], [2.253, 6.98, -13.643], [5.743, 3.486, -13.558], [6.361, 5.863, -13.125], [7.472, 1.757, -13.611], [4.632, 7.617, -13.109], [8.087, 4.104, -13.112], [2.863, 0.611, -13.03], [4.431, 2.178, -11.945], [2.699, 3.934, -11.987], [7.94, 7.428, -11.944], [8.557, 1.065, -11.483], [6.182, 0.435, -11.966], [0.959, 5.691, -11.964], [3.3, 6.299, -11.492], [0.496, 3.496, -11.047], [5.798, 6.936, -10.924], [5.039, 4.553, -11.373], [7.386, 5.139, -10.966], [6.744, 2.734, -11.143], [1.582, 8.038, -11.334], [3.958, 8.654, -10.834], [2.198, 1.745, -10.752], [8.864, 6.619, -9.472], [4.117, 6.482, -9.115], [4.664, 2.207, -9.348], [8.446, 2.127, -9.078], [-0.012, -0.095, -7.665], [0.015, 4.444, -7.753], [4.379, 0.018, -7.718], [4.351, 4.287, -7.657], [6.537, 8.716, -6.152], [6.537, 4.358, -6.152], [2.179, 0.0, -6.152], [2.179, 4.358, -6.152], [6.537, 6.537, -4.608], [6.537, 2.179, -4.608], [2.179, 6.537, -4.608], [2.179, 2.179, -4.608], [8.716, 6.537, -3.064], [0.0, 2.179, -3.064], [4.358, 6.537, -3.064], [4.358, 2.179, -3.064], [0.0, 0.0, -1.532], [0.0, 4.358, -1.532], [4.358, 0.0, -1.532], [4.358, 4.358, -1.532], [6.537, 8.716, 0.0], [6.537, 4.358, 0.0], [2.179, 0.0, 0.0], [2.179, 4.358, 0.0], [6.537, 6.537, 1.544], [6.537, 2.179, 1.544], [2.179, 6.537, 1.544], [2.179, 2.179, 1.544], [8.716, 6.537, 3.088], [0.0, 2.179, 3.088], [4.358, 6.537, 3.088], [4.358, 2.179, 3.088], [0.0, 0.0, 4.62], [0.0, 4.358, 4.62], [4.358, 0.0, 4.62], [4.358, 4.358, 4.62], [6.537, 8.716, 6.152], [6.537, 4.358, 6.152], [2.179, 0.0, 6.152], [2.179, 4.358, 6.152], [6.563, 6.546, 7.692], [6.53, 2.168, 7.693], [2.132, 6.546, 7.696], [2.206, 2.172, 7.685], [4.348, 6.579, 9.168], [4.362, 2.14, 9.247], [8.734, 2.13, 9.213], [8.699, 6.569, 9.31], [4.29, 4.4, 10.648], [8.673, 4.298, 10.726], [4.405, 8.671, 10.814], [8.722, 0.049, 10.896], [6.451, 4.375, 12.223], [2.165, 4.292, 12.22], [2.218, -0.114, 12.472], [6.519, 0.06, 12.438], [2.416, 6.287, 13.792], [5.735, 2.255, 13.888], [2.97, 2.157, 13.414], [6.947, 6.54, 13.496], [4.075, 4.281, 14.021], [4.917, 6.455, 15.05], [6.647, 4.584, 14.926], [3.195, 8.25, 15.044], [0.362, 7.765, 14.243], [5.65, 0.11, 15.504], [-0.272, 2.92, 15.033], [0.403, 5.451, 15.368], [2.852, 5.793, 16.132], [3.931, 1.883, 15.627], [2.096, 3.57, 15.506], [8.093, 0.546, 16.212], [6.352, 2.382, 16.266], [1.431, 1.195, 15.066], [7.294, 6.983, 15.811], [4.615, 4.146, 16.327], [4.102, 7.652, 17.268], [7.649, 4.231, 17.293], [1.26, 7.536, 16.534], [4.816, 1.296, 17.899], [1.324, 4.865, 17.796], [0.696, 2.438, 17.361], [6.536, 8.27, 17.882], [3.073, 3.095, 17.878], [-0.415, 6.528, 17.977], [3.652, 5.46, 18.449], [2.46, 0.758, 17.315], [7.281, 1.865, 18.459], [0.349, 0.093, 18.49], [5.504, 3.614, 18.492], [5.854, 5.901, 17.424], [6.979, 5.256, 19.608], [4.75, 4.737, 20.629], [2.371, 4.134, 20.092], [0.019, 3.55, 19.535], [7.608, 7.623, 20.13], [5.211, 7.004, 19.571], [3.011, 6.488, 20.647], [0.684, 5.907, 20.072], [-0.453, 1.253, 20.649], [5.852, 0.635, 20.102], [3.422, -0.042, 19.501], [1.286, 8.22, 20.683], [6.52, 2.986, 20.654], [4.109, 2.361, 20.109], [1.757, 1.771, 19.573], [6.28, 6.317, 21.794], [4.065, 5.807, 22.855], [1.692, 5.195, 22.319], [-0.667, 4.577, 21.778], [6.914, -0.035, 22.327], [4.538, -0.658, 21.777], [2.321, 7.549, 22.865], [-0.054, 6.934, 22.325], [7.556, 2.332, 22.855], [5.176, 1.705, 22.318], [2.803, 1.079, 21.783], [0.573, 0.584, 22.866], [5.811, 4.071, 22.841], [3.433, 3.446, 22.313], [1.064, 2.83, 21.783], [5.605, 7.373, 24.012], [3.374, 6.874, 25.06], [1.0, 6.255, 24.553], [-1.364, 5.628, 23.988], [6.236, 1.025, 24.526], [3.861, 0.402, 23.994], [1.623, -0.104, 25.066], [-0.737, -0.722, 24.544], [6.86, 3.397, 25.065], [4.492, 2.769, 24.526], [2.12, 2.146, 23.998], [-0.113, 1.656, 25.06], [5.127, 5.122, 25.06], [2.747, 4.512, 24.534], [0.381, 3.893, 24.009]]}, "structure_relaxed_in_r2scan": {"lattice_angstrom": [[8.716, 0.0, 0.0], [0.0, 8.716, 0.0], [-5.427, -4.897, 40.389]], "species": ["Cu", "Cu", "Cu", "Cu", "Cu", "Cu", "Cu", "Cu", "Cu", "Cu", "Cu", "Cu", "Cu", "Cu", "Cu", "Cu", "Cu", "Cu", "Cu", "Cu", "Cu", "Cu", "Cu", "Cu", "Cu", "Cu", "Cu", "Cu", "Cu", "Al", "Sb", "Sb", "Sb", "Sb", "Ga", "Ga", "Ga", "Ga", "Sb", "Sb", "Sb", "Sb", "Al", "Al", "Al", "Al", "Sb", "Sb", "Sb", "Sb", "Ga", "Ga", "Ga", "Ga", "Sb", "Sb", "Sb", "Sb", "Al", "Al", "Al", "Al", "Sb", "Sb", "Sb", "Sb", "Ga", "Ga", "Ga", "Ga", "Sb", "Sb", "Sb", "Sb", "Al", "Al", "Al", "Al", "Sb", "Sb", "Sb", "Sb", "Ga", "Ga", "Ga", "Ga", "Sb", "Sb", "Sb", "Sb", "Cu", "Al", "Cu", "Cu", "Cu", "Al", "Cu", "Cu", "Cu", "Cu", "Ga", "Al", "Cu", "Cu", "Cu", "Al", "Cu", "Cu", "Cu", "Cu", "Cu", "Cu", "Cu", "Cu", "Cu", "Cu", "Cu", "Cu", "Cu", "Cu", "Cu", "Cu", "Cu", "Cu", "Cu", "Cu", "Cu", "Cu", "Cu", "Cu", "Cu", "Cu", "Cu", "Cu", "Cu", "Cu", "Cu", "Cu", "Cu", "Cu", "Cu", "Cu", "Cu", "Cu", "Cu", "Cu", "Cu", "Cu", "Cu", "Cu", "Cu", "Cu", "Cu", "Cu", "Cu", "Cu", "Cu", "Cu", "Cu", "Cu", "Cu", "Cu", "Cu", "Cu", "Cu", "Cu", "Cu", "Cu", "Cu", "Cu"], "cartesian_positions_angstrom": [[3.402, 2.848, -14.181], [5.12, 1.13, -14.168], [8.611, 6.358, -14.194], [1.624, 4.619, -14.185], [1.186, 2.377, -13.161], [0.531, 8.716, -13.632], [6.871, 8.086, -14.164], [4.012, 5.231, -13.653], [2.262, 6.975, -13.652], [5.758, 3.482, -13.56], [6.375, 5.865, -13.127], [7.485, 1.756, -13.625], [4.648, 7.62, -13.103], [8.097, 4.11, -13.117], [2.886, 0.613, -13.044], [4.442, 2.19, -11.941], [2.709, 3.942, -11.99], [7.946, 7.434, -11.959], [8.56, 1.069, -11.483], [6.19, 0.447, -11.966], [0.966, 5.7, -11.974], [3.307, 6.302, -11.507], [0.506, 3.504, -11.049], [5.832, 6.945, -10.901], [5.044, 4.567, -11.386], [7.387, 5.131, -10.964], [6.746, 2.744, -11.153], [1.585, 8.043, -11.347], [3.965, 8.641, -10.853], [2.192, 1.741, -10.773], [8.822, 6.64, -9.493], [4.105, 6.473, -9.132], [4.646, 2.193, -9.345], [8.431, 2.15, -9.087], [-0.01, -0.103, -7.672], [0.012, 4.49, -7.755], [4.377, 0.007, -7.712], [4.35, 4.284, -7.652], [6.537, 8.716, -6.152], [6.537, 4.358, -6.152], [2.179, 0.0, -6.152], [2.179, 4.358, -6.152], [6.537, 6.537, -4.608], [6.537, 2.179, -4.608], [2.179, 6.537, -4.608], [2.179, 2.179, -4.608], [8.716, 6.537, -3.064], [0.0, 2.179, -3.064], [4.358, 6.537, -3.064], [4.358, 2.179, -3.064], [0.0, 0.0, -1.532], [0.0, 4.358, -1.532], [4.358, 0.0, -1.532], [4.358, 4.358, -1.532], [6.537, 8.716, 0.0], [6.537, 4.358, 0.0], [2.179, 0.0, 0.0], [2.179, 4.358, 0.0], [6.537, 6.537, 1.544], [6.537, 2.179, 1.544], [2.179, 6.537, 1.544], [2.179, 2.179, 1.544], [8.716, 6.537, 3.088], [0.0, 2.179, 3.088], [4.358, 6.537, 3.088], [4.358, 2.179, 3.088], [0.0, 0.0, 4.62], [0.0, 4.358, 4.62], [4.358, 0.0, 4.62], [4.358, 4.358, 4.62], [6.537, 8.716, 6.152], [6.537, 4.358, 6.152], [2.179, 0.0, 6.152], [2.179, 4.358, 6.152], [6.566, 6.547, 7.706], [6.528, 2.169, 7.703], [2.13, 6.547, 7.707], [2.206, 2.175, 7.689], [4.346, 6.604, 9.178], [4.357, 2.145, 9.258], [8.735, 2.148, 9.213], [8.704, 6.569, 9.331], [4.279, 4.421, 10.641], [8.662, 4.298, 10.75], [4.385, 8.686, 10.846], [8.719, 0.067, 10.891], [6.431, 4.373, 12.233], [2.165, 4.31, 12.229], [2.199, -0.076, 12.487], [6.523, 0.075, 12.434], [2.409, 6.316, 13.787], [5.72, 2.254, 13.913], [2.926, 2.178, 13.461], [6.966, 6.544, 13.482], [4.031, 4.291, 14.059], [4.922, 6.473, 15.036], [6.651, 4.603, 14.941], [3.196, 8.269, 15.05], [0.347, 7.76, 14.217], [5.622, 0.114, 15.559], [-0.271, 2.919, 15.023], [0.408, 5.448, 15.393], [2.854, 5.816, 16.131], [3.914, 1.891, 15.644], [2.08, 3.562, 15.566], [8.07, 0.557, 16.213], [6.343, 2.39, 16.274], [1.416, 1.181, 15.096], [7.301, 7.0, 15.803], [4.611, 4.144, 16.337], [4.102, 7.648, 17.293], [7.652, 4.217, 17.297], [1.221, 7.544, 16.503], [4.824, 1.286, 17.908], [1.337, 4.854, 17.799], [0.697, 2.419, 17.361], [6.544, 8.254, 17.89], [3.077, 3.074, 17.883], [-0.414, 6.51, 17.978], [3.671, 5.442, 18.442], [2.466, 0.741, 17.321], [7.278, 1.853, 18.456], [0.348, 0.081, 18.49], [5.513, 3.602, 18.493], [5.868, 5.895, 17.412], [6.971, 5.253, 19.607], [4.746, 4.732, 20.639], [2.375, 4.132, 20.085], [0.013, 3.544, 19.519], [7.61, 7.614, 20.128], [5.21, 7.006, 19.553], [3.009, 6.477, 20.648], [0.682, 5.895, 20.084], [-0.454, 1.246, 20.654], [5.862, 0.63, 20.111], [3.424, -0.037, 19.515], [1.281, 8.212, 20.688], [6.516, 2.978, 20.659], [4.114, 2.356, 20.112], [1.752, 1.767, 19.58], [6.28, 6.31, 21.788], [4.061, 5.796, 22.867], [1.694, 5.184, 22.321], [-0.666, 4.567, 21.778], [6.915, -0.047, 22.328], [4.541, -0.671, 21.773], [2.324, 7.545, 22.864], [-0.052, 6.923, 22.324], [7.554, 2.324, 22.856], [5.176, 1.697, 22.321], [2.804, 1.072, 21.782], [0.568, 0.579, 22.871], [5.813, 4.065, 22.84], [3.429, 3.435, 22.316], [1.06, 2.829, 21.778], [5.608, 7.366, 24.013], [3.374, 6.865, 25.073], [1.001, 6.253, 24.548], [-1.364, 5.622, 23.986], [6.238, 1.019, 24.529], [3.863, 0.394, 23.993], [1.623, -0.109, 25.072], [-0.733, -0.731, 24.55], [6.86, 3.388, 25.079], [4.498, 2.763, 24.526], [2.117, 2.137, 23.991], [-0.116, 1.649, 25.071], [5.127, 5.115, 25.067], [2.744, 4.499, 24.549], [0.381, 3.886, 24.016]]}}, {"contact_face": "(110)", "contact_strains_percent": [-0.5, -6.2], "area_angstrom2": 76.0, "formula": "Al17Cu84Ga16Sb28", "electron_barrier_eV": 0.47, "hole_barrier_eV": 0.38, "interface_energy_J_per_m2": 0.98, "rough_electron_barriers_at_the_semiconductors_upper_and_lower_faces_from_the_field_in_its_middle_eV": [0.57, 0.37], "k_mesh": [4, 2, 1], "largest_force_eV_per_angstrom": 0.028, "relaxation_settled": true, "thickest_mixed_layer_angstrom": 2.2, "contact_atoms": 84, "contact_atoms_over_3.6_angstrom_from_the_semiconductors": 37, "structure_from_the_learned_potential": {"lattice_angstrom": [[4.358, 4.358, 0.0], [-8.716, 8.716, 0.0], [-0.025, -2.297, 34.878]], "species": ["Cu", "Cu", "Cu", "Cu", "Cu", "Cu", "Cu", "Cu", "Cu", "Cu", "Al", "Cu", "Cu", "Cu", "Cu", "Cu", "Cu", "Cu", "Cu", "Al", "Cu", "Cu", "Cu", "Cu", "Al", "Al", "Cu", "Sb", "Sb", "Sb", "Sb", "Ga", "Ga", "Ga", "Ga", "Sb", "Sb", "Sb", "Sb", "Al", "Al", "Al", "Al", "Sb", "Sb", "Sb", "Sb", "Ga", "Ga", "Ga", "Ga", "Sb", "Sb", "Sb", "Sb", "Al", "Al", "Al", "Al", "Sb", "Sb", "Sb", "Sb", "Ga", "Ga", "Ga", "Ga", "Sb", "Sb", "Sb", "Sb", "Al", "Al", "Al", "Al", "Sb", "Sb", "Sb", "Sb", "Al", "Cu", "Cu", "Ga", "Cu", "Cu", "Cu", "Cu", "Ga", "Ga", "Cu", "Ga", "Cu", "Cu", "Cu", "Cu", "Cu", "Cu", "Cu", "Cu", "Cu", "Cu", "Cu", "Cu", "Cu", "Cu", "Cu", "Cu", "Cu", "Cu", "Cu", "Cu", "Cu", "Cu", "Cu", "Cu", "Cu", "Cu", "Cu", "Cu", "Cu", "Cu", "Cu", "Cu", "Cu", "Cu", "Cu", "Cu", "Cu", "Cu", "Cu", "Cu", "Cu", "Cu", "Cu", "Cu", "Cu", "Cu", "Cu", "Cu", "Cu", "Cu", "Cu", "Cu", "Cu", "Cu"], "cartesian_positions_angstrom": [[-0.076, 2.247, -13.948], [0.832, 7.116, -13.884], [0.375, 4.661, -13.893], [3.844, 4.181, -13.849], [-5.307, 10.46, -13.838], [-2.988, 5.183, -13.756], [-2.375, 7.559, -13.646], [-5.743, 8.042, -13.742], [-1.907, 10.013, -13.631], [1.89, 3.195, -12.648], [2.267, 5.647, -12.627], [-7.307, 9.487, -12.589], [-1.56, 3.72, -12.579], [-3.511, 11.458, -12.412], [-0.872, 6.078, -12.344], [-3.881, 9.036, -12.357], [-0.412, 8.529, -12.294], [-4.326, 6.598, -12.259], [-0.097, 2.229, -11.473], [-5.949, 8.145, -11.162], [0.657, 4.586, -11.056], [3.575, 4.155, -11.126], [-2.761, 5.072, -11.002], [-2.051, 10.052, -10.956], [-2.345, 7.576, -10.972], [-6.526, 10.718, -10.514], [-2.296, 2.484, -10.479], [-0.195, 6.558, -9.413], [-4.414, 6.475, -9.345], [-4.089, 10.895, -9.404], [-0.099, 2.181, -8.973], [0.004, 8.674, -7.704], [-4.35, 8.718, -7.736], [0.016, -0.118, -7.668], [-0.018, 4.482, -7.67], [-2.179, 8.716, -6.152], [-6.537, 8.716, -6.152], [2.179, 4.358, -6.152], [-2.179, 4.358, -6.152], [-2.179, 6.537, -4.608], [-2.179, 10.896, -4.608], [2.179, 2.179, -4.608], [2.179, 6.537, -4.608], [0.0, 6.537, -3.064], [-4.358, 6.537, -3.064], [-4.358, 10.896, -3.064], [0.0, 2.179, -3.064], [0.0, 8.716, -1.532], [-4.358, 8.716, -1.532], [0.0, 0.0, -1.532], [0.0, 4.358, -1.532], [-2.179, 8.716, 0.0], [-6.537, 8.716, 0.0], [2.179, 4.358, 0.0], [-2.179, 4.358, 0.0], [-2.179, 6.537, 1.544], [-2.179, 10.896, 1.544], [2.179, 2.179, 1.544], [2.179, 6.537, 1.544], [0.0, 6.537, 3.088], [-4.358, 6.537, 3.088], [-4.358, 10.896, 3.088], [0.0, 2.179, 3.088], [0.0, 8.716, 4.62], [-4.358, 8.716, 4.62], [0.0, 0.0, 4.62], [0.0, 4.358, 4.62], [-2.179, 8.716, 6.152], [-6.537, 8.716, 6.152], [2.179, 4.358, 6.152], [-2.179, 4.358, 6.152], [-2.198, 6.533, 7.687], [-2.208, 10.868, 7.712], [2.182, 2.168, 7.729], [2.192, 6.576, 7.665], [0.002, 6.782, 9.178], [-4.372, 6.354, 9.219], [-0.054, 2.269, 9.269], [-4.332, 10.744, 9.333], [0.936, 4.566, 10.45], [-8.829, 8.703, 10.454], [-5.279, 8.487, 10.425], [-0.072, 8.688, 11.452], [-7.273, 7.26, 11.672], [-0.628, 6.202, 11.655], [-3.905, 6.782, 11.699], [2.836, 5.767, 11.775], [-3.347, 9.209, 11.747], [-6.897, 9.713, 11.772], [2.479, 3.343, 11.896], [-1.171, 3.798, 11.839], [0.875, 4.79, 13.066], [1.283, 7.223, 13.057], [-5.359, 8.228, 13.067], [-5.82, 5.79, 13.049], [-1.948, 7.716, 13.035], [-2.577, 5.3, 13.071], [-8.721, 8.691, 13.181], [0.438, 2.393, 13.202], [-4.829, 10.632, 13.212], [2.805, 5.772, 14.426], [-7.237, 7.246, 14.457], [-0.596, 6.23, 14.397], [2.368, 3.366, 14.499], [-3.926, 6.776, 14.417], [-1.097, 3.82, 14.472], [-3.38, 9.179, 14.471], [-6.777, 9.663, 14.516], [-0.091, 8.684, 14.444], [-2.524, 5.286, 15.744], [-1.983, 7.713, 15.753], [-5.314, 8.221, 15.793], [-1.46, 10.154, 15.78], [-4.836, 10.638, 15.812], [0.399, 2.372, 15.792], [-4.392, 13.046, 15.785], [0.851, 4.788, 15.746], [1.323, 7.205, 15.74], [-3.885, 6.758, 17.104], [-3.373, 9.186, 17.124], [-6.799, 9.654, 17.121], [-2.89, 11.606, 17.119], [2.346, 3.346, 17.092], [-1.103, 3.815, 17.08], [2.784, 5.755, 17.063], [-0.598, 6.244, 17.075], [-0.062, 8.68, 17.098], [-5.287, 8.199, 18.446], [-4.845, 10.618, 18.428], [0.365, 2.368, 18.385], [-4.427, 13.031, 18.388], [0.822, 4.789, 18.384], [-2.497, 5.285, 18.423], [1.325, 7.208, 18.405], [-1.965, 7.729, 18.441], [-1.429, 10.148, 18.458], [-6.825, 9.637, 19.683], [2.308, 3.334, 19.676], [-1.111, 3.827, 19.736], [2.756, 5.766, 19.686], [-0.612, 6.28, 19.766], [-3.815, 6.731, 19.828], [-0.02, 8.684, 19.786], [-3.352, 9.157, 19.805], [-2.905, 11.569, 19.73]]}, "structure_relaxed_in_r2scan": {"lattice_angstrom": [[4.358, 4.358, 0.0], [-8.716, 8.716, 0.0], [-0.02, -2.296, 34.883]], "species": ["Cu", "Cu", "Cu", "Cu", "Cu", "Cu", "Cu", "Cu", "Cu", "Cu", "Al", "Cu", "Cu", "Cu", "Cu", "Cu", "Cu", "Cu", "Cu", "Al", "Cu", "Cu", "Cu", "Cu", "Al", "Al", "Cu", "Sb", "Sb", "Sb", "Sb", "Ga", "Ga", "Ga", "Ga", "Sb", "Sb", "Sb", "Sb", "Al", "Al", "Al", "Al", "Sb", "Sb", "Sb", "Sb", "Ga", "Ga", "Ga", "Ga", "Sb", "Sb", "Sb", "Sb", "Al", "Al", "Al", "Al", "Sb", "Sb", "Sb", "Sb", "Ga", "Ga", "Ga", "Ga", "Sb", "Sb", "Sb", "Sb", "Al", "Al", "Al", "Al", "Sb", "Sb", "Sb", "Sb", "Al", "Cu", "Cu", "Ga", "Cu", "Cu", "Cu", "Cu", "Ga", "Ga", "Cu", "Ga", "Cu", "Cu", "Cu", "Cu", "Cu", "Cu", "Cu", "Cu", "Cu", "Cu", "Cu", "Cu", "Cu", "Cu", "Cu", "Cu", "Cu", "Cu", "Cu", "Cu", "Cu", "Cu", "Cu", "Cu", "Cu", "Cu", "Cu", "Cu", "Cu", "Cu", "Cu", "Cu", "Cu", "Cu", "Cu", "Cu", "Cu", "Cu", "Cu", "Cu", "Cu", "Cu", "Cu", "Cu", "Cu", "Cu", "Cu", "Cu", "Cu", "Cu", "Cu", "Cu", "Cu", "Cu"], "cartesian_positions_angstrom": [[-0.07, 2.25, -13.951], [0.822, 7.122, -13.905], [0.368, 4.661, -13.913], [3.847, 4.182, -13.87], [-5.3, 10.467, -13.851], [-2.991, 5.18, -13.753], [-2.381, 7.549, -13.659], [-5.751, 8.045, -13.751], [-1.907, 10.013, -13.653], [1.88, 3.2, -12.664], [2.262, 5.651, -12.654], [-7.309, 9.5, -12.589], [-1.55, 3.715, -12.59], [-3.49, 11.464, -12.442], [-0.888, 6.07, -12.377], [-3.867, 9.033, -12.382], [-0.44, 8.529, -12.33], [-4.34, 6.597, -12.282], [-0.1, 2.232, -11.464], [-5.919, 8.162, -11.171], [0.649, 4.595, -11.082], [3.581, 4.148, -11.17], [-2.784, 5.054, -11.04], [-2.044, 10.055, -10.958], [-2.346, 7.563, -10.966], [-6.551, 10.753, -10.523], [-2.289, 2.464, -10.484], [-0.186, 6.563, -9.403], [-4.398, 6.448, -9.339], [-4.105, 10.876, -9.436], [-0.107, 2.191, -8.952], [0.003, 8.665, -7.686], [-4.349, 8.698, -7.74], [0.018, -0.132, -7.672], [-0.019, 4.5, -7.66], [-2.179, 8.716, -6.152], [-6.537, 8.716, -6.152], [2.179, 4.358, -6.152], [-2.179, 4.358, -6.152], [-2.179, 6.537, -4.608], [-2.179, 10.896, -4.608], [2.179, 2.179, -4.608], [2.179, 6.537, -4.608], [0.0, 6.537, -3.064], [-4.358, 6.537, -3.064], [-4.358, 10.896, -3.064], [0.0, 2.179, -3.064], [0.0, 8.716, -1.532], [-4.358, 8.716, -1.532], [0.0, 0.0, -1.532], [0.0, 4.358, -1.532], [-2.179, 8.716, 0.0], [-6.537, 8.716, 0.0], [2.179, 4.358, 0.0], [-2.179, 4.358, 0.0], [-2.179, 6.537, 1.544], [-2.179, 10.896, 1.544], [2.179, 2.179, 1.544], [2.179, 6.537, 1.544], [0.0, 6.537, 3.088], [-4.358, 6.537, 3.088], [-4.358, 10.896, 3.088], [0.0, 2.179, 3.088], [0.0, 8.716, 4.62], [-4.358, 8.716, 4.62], [0.0, 0.0, 4.62], [0.0, 4.358, 4.62], [-2.179, 8.716, 6.152], [-6.537, 8.716, 6.152], [2.179, 4.358, 6.152], [-2.179, 4.358, 6.152], [-2.21, 6.532, 7.698], [-2.235, 10.87, 7.714], [2.183, 2.167, 7.722], [2.196, 6.574, 7.672], [-0.0, 6.799, 9.192], [-4.391, 6.327, 9.223], [-0.044, 2.26, 9.265], [-4.354, 10.752, 9.337], [0.937, 4.55, 10.459], [-8.855, 8.701, 10.472], [-5.244, 8.478, 10.428], [-0.047, 8.689, 11.479], [-7.267, 7.258, 11.673], [-0.595, 6.222, 11.666], [-3.893, 6.768, 11.698], [2.812, 5.767, 11.8], [-3.347, 9.204, 11.766], [-6.898, 9.709, 11.731], [2.467, 3.343, 11.919], [-1.18, 3.815, 11.836], [0.869, 4.787, 13.096], [1.296, 7.221, 13.093], [-5.362, 8.229, 13.064], [-5.822, 5.796, 13.063], [-1.936, 7.711, 13.052], [-2.57, 5.309, 13.096], [-8.716, 8.686, 13.194], [0.438, 2.384, 13.201], [-4.823, 10.636, 13.22], [2.809, 5.766, 14.433], [-7.229, 7.249, 14.458], [-0.591, 6.233, 14.413], [2.376, 3.362, 14.508], [-3.929, 6.786, 14.419], [-1.085, 3.814, 14.482], [-3.387, 9.179, 14.48], [-6.774, 9.666, 14.522], [-0.094, 8.691, 14.462], [-2.522, 5.28, 15.745], [-1.988, 7.72, 15.764], [-5.317, 8.229, 15.79], [-1.468, 10.152, 15.79], [-4.83, 10.642, 15.817], [0.404, 2.369, 15.795], [-4.385, 13.043, 15.787], [0.861, 4.782, 15.747], [1.33, 7.21, 15.753], [-3.893, 6.753, 17.096], [-3.379, 9.191, 17.134], [-6.802, 9.66, 17.13], [-2.889, 11.609, 17.119], [2.356, 3.342, 17.1], [-1.095, 3.815, 17.084], [2.793, 5.756, 17.057], [-0.59, 6.246, 17.07], [-0.062, 8.681, 17.109], [-5.288, 8.203, 18.435], [-4.848, 10.622, 18.434], [0.367, 2.368, 18.389], [-4.424, 13.032, 18.396], [0.827, 4.783, 18.37], [-2.495, 5.287, 18.42], [1.33, 7.207, 18.404], [-1.968, 7.731, 18.434], [-1.427, 10.148, 18.458], [-6.821, 9.634, 19.689], [2.308, 3.337, 19.678], [-1.113, 3.822, 19.73], [2.755, 5.766, 19.682], [-0.608, 6.278, 19.756], [-3.814, 6.729, 19.828], [-0.017, 8.68, 19.79], [-3.352, 9.158, 19.802], [-2.9, 11.568, 19.73]]}}], "notes_on_the_results": {"notes": ["in cell 3 part of the thin contact has sheared or left its crystal's sites, and the interface energy includes what that gained", "in 2 of its 4 cells the two crystals have mixed, so the interface isn't abrupt: the barrier there is that of the mixed layer found, and not of the contact's own crystal and face, and the interface energy includes the heat of that reaction, as far as this thin cell and short search let it go", "the search could add or remove atoms at the chemical potentials given, as if from a reservoir, and the interface energy includes what that gained; had the two crystals been their only source, with pure elements left over or the alloy's proportions shifted, the same cells would give 0.90 J/m², or less if those elements reacted in turn", "along (001) this ordered alloy is a stack of pure planes, and the search tried only three of each face's four endings, so which parent compound's layer meets the contact, and a surplus of up to a plane, may come from that limit or from only a slight preference"]}, "run_times": ["structure search with the learned potential PET-MAD, 7 runs (145 to 258 atoms): 1,046 to 1,542 s each on 16 vCPUs (AMD EPYC).", "r²SCAN relaxation in our DFT code, 3 runs (145 to 170 atoms): 275 to 345 s each on 16 vCPUs (AMD EPYC).", "r²SCAN single point in our DFT code (153 atoms): 698 s on 60 vCPUs (AMD EPYC).", "r²SCAN relaxation in our DFT code (245 atoms): 530 s on 60 vCPUs (AMD EPYC).", "r²SCAN single point in our DFT code, 2 runs (170 to 245 atoms): 264 to 448 s each on 60 vCPUs (AMD EPYC).", "r²SCAN single point in our DFT code (145 atoms): 182 s on 16 vCPUs (AMD EPYC)."]}